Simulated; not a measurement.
{"formula": "La3RhPd2", "space_group": "Cmmm", "property": "relaxed structure and formation energy", "method": {"name": "r²SCAN", "program": "dft", "known_error": "On alloys and other crystals with few anions or none in our tests, it missed measured formation enthalpies by 0.05 eV per atom and volumes by 1.5% on average. Its competing phases and elements may have used any of our builds. Put on one zero, their energies agreed within 0.13 meV per atom in nine of ten, but about one magnetic run in fifty ended in another state."}, "notes": ["A learned potential took the relaxation's first steps, and DFT finished it. No distortion of lower symmetry was looked for, except any that an order of spins or orbitals brings, so the crystal may be unstable against one.", "The hull is built from a list of measured and predicted phases of these elements, in the same method. Most of those were relaxed by a learned potential and then loosely by DFT, which in a few left the potential's cell as it was.", "In our tests the cohesive energies of 22 transition metals missed by 0.4 eV per atom on average, and a compound carries its elements' errors in proportion.", "The states at the Fermi level are averaged over about 0.1 eV.", "A label such as La1 counts that element's sites, in the structure's order.", "The formation energy is relative to double hcp La, fcc Rh and fcc Pd (ferromagnetic in r²SCAN, unlike the real metal; the moments lower that metal by about 10 meV per Pd atom).", "Our list of phases has no other structure of this formula, so none was compared."], "values": {"formation_energy_eV_per_atom": -0.754, "energy_above_hull_meV_per_atom": 84, "cohesive_energy_eV_per_atom": 4.99, "band_gap_eV": 0.0, "states_at_fermi_level_per_eV_per_atom": 0.56, "unenhanced_sommerfeld_coefficient_mJ_per_K2_per_mol_of_atoms": 1.32, "density_g_per_cm3": 8.42, "volume_Å3_per_atom": 24.08, "magnetic_order": "none", "dimensions_of_bonding": 3, "is_polar": false, "nearest_neighbours_Å": {"La–Rh": 3.05, "La–Pd": 3.11}, "neighbours": {"La1": "6 Pd (2 at 3.11, 2 at 3.13 and 2 at 3.19 Å), 2 Rh at 3.14 Å and 6 La (1 at 3.54, 4 at 3.67 and 1 at 3.75 Å)", "La2": "3 Rh (1 at 3.05 and 2 at 3.12 Å), 5 Pd at 3.16 to 3.22 Å and 6 La at 3.53 to 3.76 Å", "Rh": "8 La (2 at 3.05, 4 at 3.12 and 2 at 3.14 Å), 2 Rh at 3.60 Å and 4 Pd at 3.65 Å", "Pd1": "8 La (4 at 3.13 and 4 at 3.16 Å), 2 Pd at 3.65 Å and 4 Rh at 3.65 Å", "Pd2": "8 La (4 at 3.19 and 4 at 3.22 Å) and 6 Pd (4 at 3.57 and 2 at 3.65 Å)", "Pd3": "8 La (2 at 3.11, 4 at 3.19 and 2 at 3.21 Å), 2 Pd at 3.57 Å and 2 Rh at 3.65 Å"}, "lowest_mixture_of_other_formulas": [{"formula": "La2RhPd", "space_group": "C2/m", "share_of_atoms": 0.667, "formation_energy_eV_per_atom": -0.835, "structure_is_by_analogy": true}, {"formula": "LaPd", "space_group": "Cmcm", "share_of_atoms": 0.333, "formation_energy_eV_per_atom": -0.844, "structure_is_from": "the Materials Project"}], "energy_above_that_mixture_meV_per_atom": 84}, "structure": {"cell": {"a": 5.149, "b": 15.381, "c": 7.297}, "sites": [["La", "4k", 0, 0, 0.2428], ["La", "8n", 0, 0.3298, 0.2422], ["Rh", "4i", 0, 0.1683, 0], ["Pd", "2b", 0.5, 0, 0], ["Pd", "2c", 0.5, 0, 0.5], ["Pd", "4j", 0, 0.1608, 0.5]], "relaxed_in": "r²SCAN", "before_relaxation": {"source": "a calculated one from the Alexandria database", "space_group": "Cmmm", "cell": {"a": 5.168, "b": 15.513, "c": 7.254}, "sites": [["La", "4k", 0, 0, 0.2457], ["La", "8n", 0, 0.3298, 0.2417], ["Rh", "4i", 0, 0.1609, 0], ["Pd", "2b", 0.5, 0, 0], ["Pd", "2c", 0.5, 0, 0.5], ["Pd", "4j", 0, 0.165, 0.5]]}}, "notes_on_the_results": {"notes": ["No lower state came from starting with parallel or opposed spins."]}, "run_times": {"relaxation_and_ground_state": ["The learned potential PET-MAD, first guess at the structure, which DFT may not use (12 atoms): 13 s on 4 vCPUs (AMD EPYC).", "r²SCAN single point, 2 runs (12 atoms): 22 s (144 k-points, light settings) and 39 s (48 k-points, spin-polarised) on 4 vCPUs (Intel Xeon).", "r²SCAN single point, 10 runs (12 atoms): from 9 s to 27 s (both of those: 144 k-points, spin-polarised, light settings) on 16 vCPUs, summing to 3.0 min.", "r²SCAN relaxation (12 atoms, 144 k-points, 5 steps): 23 s on 16 vCPUs (Intel Xeon).", "r²SCAN single point with band energies (12 atoms, 160 k-points, bands at 152 k-points): 22 s on 16 vCPUs (Intel Xeon).", "Together these used 65 vCPU-minutes."]}}